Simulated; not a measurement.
{"property": "XPS core-level shifts at a defect", "host": "β-Ga₂O₃", "formula": "Ga2O3", "space_group": "C2/m", "defect": "Ge on a site of Ga next to Mg on a site of Ga", "symbol": "Ge_Ga–Mg_Ga(0)", "charge": 0, "series": ["Core-level shifts of Ge in β-Ga₂O₃", "Core-level shifts of Mg in β-Ga₂O₃", "Core-level shifts of the host's atoms around a guest on a site of Ga next to Mg on a site of Ga in β-Ga₂O₃"], "method": "Every value is calculated by DFT, and not measured, in the plane-wave PAW program VASP 6.6.1. The cell has 170 sites, on a lattice from r²SCAN in our DFT code, with one mean-value k-point, a cutoff of 410 eV, a finer grid for the density than usual and the PAW files Ga_d_GW, Ge_d_GW, Mg_GW and O. The start is the lowest state of this charge in an earlier search of many sites, shapes and spins, in r²SCAN and HSE06. Its relaxation is in the meta-GGA r²SCAN, as a closed shell. That state's bonds, charges and core levels are used to choose at most three atoms, within 5.5 Å of the defect. On that structure, r²SCAN, the screened hybrid HSE06 and the GGA PBEsol give each one's binding energy as the difference of two total energies (ΔSCF), without and with a whole core hole. Its electron leaves the cell, the valence electrons relax, and the atoms and the other core electrons are held. The hole has no spin, and there is no spin–orbit coupling. Such an energy holds a constant of the PAW file, so only its shift is given, from a reference in the same supercell. Our own code aligns each cell with the perfect one by its far atoms' core levels, and takes out the potential of a charged defect's images, as Kumagai and Oba's point charges (Phys. Rev. B 89, 195205) in the crystal's calculated static permittivity. Bader charges are from critic2, with the smooth valence density summed in the whole density's basins, so they can differ from all-electron ones. The warm-ups start from neutral atoms' density, which in a charged cell draws a harmless warning from VASP's mixer (BRMIX).", "definitions": "A positive shift is to a higher binding energy. It's that between two peaks of one sample, with one Fermi level, in the limit of few defects. A defect that moves the Fermi level also moves all the peaks together, which isn't counted. A charged defect's own potential is counted, with no screening by free carriers or by a nearby defect of the other sign. The initial-state part is from the Kohn–Sham core level in the ground state, and the screening part is the rest, which is negative where the electrons screen the hole better than at the reference. The final state is the one that an SCF with a closed shell reached, and there are no satellites, widths or intensities. Few atoms lie beside a dilute defect, so a shift doesn't show that its peak could be seen. A small v is a vacancy.", "lab_check": "This method missed its lab check, whose mark was a mean miss of 25%. On 36 shifts of a host's atom with one or two known bonds changed, r²SCAN's mean miss was 0.63 eV, or 56% of the measured shifts' mean size (59% in HSE06 and 52% in PBEsol). Of the 34 that were measured at 0.3 eV or more, it gave 33 the right sign and 1 almost no shift, but it gave the smaller shift of Si–H in silicon the wrong sign. All are lines of O, C, Si, Ge or As, so no metal's line was checked, and none was measured at a lone defect in a bulk crystal. They are of the same bond at a surface, at an interface or in a film, where its strain, screening and charge differ. Our shift was too large in 13 of the 14 where our defect was charged (mostly O–H), and too small in 15 of the 22 where it was neutral. On 6 shifts between two forms of a guest, mostly in heavily doped or implanted samples, r²SCAN's mean miss was 2.55 eV (89%), with every sign right. Most of that miss is from two shifts in SiO₂ between forms of opposite charge, which it made about 2.5 times too large.", "known_error": "In our tests in r²SCAN, a cell about twice as large moved 35 shifts at 16 charged defects by a mean 0.02 eV (1.5% of their mean size) and at most 0.08, and 12 shifts at 6 neutral ones by a mean 0.04 eV (6%) and at most 0.15, at a deep defect in silicon. A cutoff of 600 eV with harder PAW files for the light elements moved 20 shifts by a mean 0.01 eV (0.7%). Like atoms' core levels in the perfect cells differ by up to 0.04 eV, and mostly by under 0.01, so a shift of under 0.1 eV means little. Searching 61 defects again, with three times the random moves, found a lower state at 7 of their 183 stable charges (4%).", "notes": ["In our test on one pair of gas molecules, the frozen core of this PAW file for Mg made the Mg 2p shift 13% larger than all-electron ΔSCF's in PySCF."], "lines": [{"line": "Ge 2p", "atom": "Ge1", "which": "the defect's own Ge", "neighbours_in_r²SCAN": "4 O at 1.74 to 1.79 Å", "Bader_charge_in_r²SCAN_e": 2.44, "against": "the line of Ge_Ga(+1) in the same crystal", "shift_eV": {"r²SCAN": -0.43, "HSE06": -0.44, "PBEsol": -0.41}, "agreement_between_methods": "The three methods agree on the sign. They span 0.03 eV, or 7% of their mean size.", "parts_in_r²SCAN_eV": {"initial_state": -0.45, "screening": 0.02}, "alignment_and_images_included_in_r²SCAN_eV": -0.33, "reference_sites_in_r²SCAN": [{"neighbours": "4 O at 1.76 to 1.78 Å", "Bader_charge_e": 2.44}]}, {"line": "Mg 2p", "atom": "Mg2", "which": "the defect's own Mg", "neighbours_in_r²SCAN": "6 O at 1.98 to 2.12 Å", "Bader_charge_in_r²SCAN_e": 1.69, "against": "the line of Mg_Ga(-1) in the same crystal", "shift_eV": {"r²SCAN": 0.44, "HSE06": 0.45, "PBEsol": 0.43}, "agreement_between_methods": "The three methods agree on the sign. They span 0.02 eV, or 5% of their mean size.", "parts_in_r²SCAN_eV": {"initial_state": 0.43, "screening": 0.01}, "alignment_and_images_included_in_r²SCAN_eV": 0.29, "reference_sites_in_r²SCAN": [{"neighbours": "6 O at 1.99 to 2.14 Å", "Bader_charge_e": 1.69}]}, {"line": "O 1s", "atom": "O3", "which": "the O whose bonds the defect changes most, or one of several such, which is on or near a site of its own, 1.7 Å from the nearest part of the defect", "neighbours_in_r²SCAN": "1 Ge at 1.74 Å, 1 Ga at 1.98 Å and 1 Mg at 2.08 Å", "Bader_charge_in_r²SCAN_e": -1.32, "against": "the line of O on the same kind of site in the perfect crystal", "shift_eV": {"r²SCAN": 0.36, "HSE06": 0.36, "PBEsol": 0.3}, "shift_from_the_mean_line_of_all_its_sites_eV": {"r²SCAN": 0.14, "HSE06": 0.13, "PBEsol": 0.09}, "agreement_between_methods": "The three methods agree on the sign. They span 0.06 eV, or 18% of their mean size.", "parts_in_r²SCAN_eV": {"initial_state": 0.2, "screening": 0.16}, "alignment_and_images_included_in_r²SCAN_eV": -0.04, "reference_sites_in_r²SCAN": [{"share": 0.33, "neighbours": "4 Ga at 1.87 to 2.08 Å", "Bader_charge_e": -1.31, "shift_from_the_mean_eV": 0.1}, {"share": 0.33, "neighbours": "3 Ga at 1.84 to 1.94 Å", "Bader_charge_e": -1.3, "shift_from_the_mean_eV": 0.12}, {"is_this_atom's": true, "share": 0.33, "neighbours": "3 Ga at 1.84 to 1.94 Å", "Bader_charge_e": -1.3, "shift_from_the_mean_eV": -0.22}]}], "structure_in_r²SCAN": {"shape": "One Ge lies on a 4-fold site of Ga, with 4 O at 1.74 to 1.79 Å. One Mg lies on a 6-fold site of Ga, with 6 O at 1.98 to 2.12 Å. Those two atoms are 3.32 Å apart. The site of Ga that holds Ge is of kind 1 of 2, which has 4 O at 1.84 to 1.87 Å in the perfect crystal. The site of Ga that holds Mg is of kind 2 of 2, which has 6 O at 1.94 to 2.07 Å in the perfect crystal.", "largest_force_eV_per_Å": 0.02, "triplet_above_the_closed_shell_at_this_structure_and_k_point_eV": 3.58, "nearest_and_most_shifted_atoms": {"columns": "atom, x, y and z (Å from the defect's middle), Bader charge (e), and initial-state shift (eV; Ga 2p, Ge 2p, Mg 2p and O 1s) from its own site in the perfect crystal, or for one of the defect's own atoms from its reference", "rows": ["Ge1 0.053 0.775 1.469 +2.44 -0.45", "Mg2 -0.053 -0.775 -1.469 +1.69 +0.43", "O3 -0.439 0.822 -0.197 -1.32 +0.20", "O4 1.002 -0.696 1.763 -1.29 +0.74", "O5 1.018 2.235 1.783 -1.29 +0.76", "O6 -1.227 0.767 2.720 -1.31 +0.51", "O7 1.888 -0.747 -1.082 -1.34 -0.70", "O8 -0.460 -2.330 -0.262 -1.34 -0.69", "O9 -1.990 -0.746 -2.175 -1.35 -0.53", "O10 0.101 -2.340 -2.872 -1.34 -0.51", "O11 0.104 0.828 -2.841 -1.34 -0.38", "Ga12 -0.056 -3.777 -1.439 +2.00 -0.25", "Ga13 0.035 3.810 1.479 +1.91 +0.26", "Ga14 -1.766 -2.267 -3.520 +2.00 -0.18", "Ga15 -0.042 2.287 -1.471 +2.00 -0.01", "Ga16 0.031 -2.294 1.467 +1.90 +0.04"]}, "references": {"Ge_Ga(+1)": "One Ge lies on a 4-fold site of Ga, with 4 O at 1.76 to 1.78 Å. The site of Ga that holds Ge is of kind 1 of 2, which has 4 O at 1.84 to 1.87 Å in the perfect crystal.", "Mg_Ga(-1)": "One Mg lies on a 6-fold site of Ga, with 6 O at 1.99 to 2.14 Å. The site of Ga that holds Mg is of kind 2 of 2, which has 6 O at 1.94 to 2.07 Å in the perfect crystal."}, "primitive_cell_Å": ["0.0000 3.0398 0.0000", "-1.3888 0.0000 5.6410", "6.1283 -1.5199 0.0022"], "supercell_matrix": [[-2, -2, -1], [-4, 1, 0], [1, -1, -2]], "nearest_image_Å": 12.6}, "run_times": ["r²SCAN relaxation in VASP, with core levels and a triplet's single point, 3 runs (170 atoms): 1,787 to 2,546 s each on 16 vCPUs (AMD EPYC, Intel Xeon).", "r²SCAN relaxation of the perfect cell in VASP, with core levels (170 atoms): 1,010 s on 16 vCPUs (AMD EPYC).", "r²SCAN single point in VASP, and its Bader charges in critic2, 4 runs (170 atoms): 493 to 828 s each on 16 vCPUs (AMD EPYC).", "r²SCAN single points without a core hole and with each, in VASP, from a semilocal warm-up, 4 runs (170 atoms): 808 to 2,215 s each on 16 vCPUs (AMD EPYC, Intel Xeon).", "HSE06 single point without a core hole, in VASP, from a semilocal warm-up, 4 runs (170 atoms): 2,408 to 3,511 s each on 16 vCPUs (AMD EPYC).", "HSE06 single point with a core hole, in VASP, from a semilocal warm-up, 8 runs (170 atoms): 2,483 to 3,706 s each on 16 vCPUs (AMD EPYC, Intel Xeon).", "PBEsol single points without a core hole and with each, in VASP, from a semilocal warm-up, 4 runs (170 atoms): 600 to 1,334 s each on 16 vCPUs (AMD EPYC).", "PBEsol single point without a core hole, in VASP, from a semilocal warm-up (170 atoms): 371 s on 16 vCPUs (AMD EPYC)."]}